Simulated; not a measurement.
{"material": "amorphous Zn₈₀Sn₁₂Hf₈ oxide", "nominal_atomic_percent": {"Hf": 3.64, "O": 54.55, "Sn": 5.45, "Zn": 36.36}, "how_its_cells_were_made": "The learned potential PET-MAD-S 1.6 cooled 6 melts of about 99 atoms (starting temperature 2300 to 2900 K) at 51 to 63 K/ps, with its pressure corrected to DFT's, to 45% of their starting temperature, and then to 300 K in a few ps. VASP, in r²SCAN+rVV10 without spin, then relaxed each glass's atoms and volume at 0 K. Springs kept the hot anions from pairing. So fast a quench leaves more disorder than a real glass has, and the composition may really crystallise or unmix.", "cell": "Number 2 of 6. One cell's values scatter about the glass's.", "atoms_in_the_cell": {"Hf": 3, "O": 54, "Sn": 6, "Zn": 36}, "structure": {"method": "A learned potential's quench, last relaxed in r²SCAN+rVV10 by our DFT code.", "cubic_cell_side_angstrom": 10.57, "positions_angstrom": {"Hf": [[4.97, 6.83, 1.57], [4.94, 1.5, 1.35], [10.26, 3.57, 0.3]], "O": [[3.6, 5.16, 4.89], [10.42, 7.4, 6.81], [6.73, 4.27, 8.43], [9.72, 9.29, 4.31], [8.26, 1.41, 8.89], [4.19, 8.58, 0.96], [9.2, 9.88, 1.22], [5.37, 8.76, 9.0], [3.09, 6.05, 1.89], [4.09, 0.22, 2.75], [5.85, 5.07, 2.51], [4.94, 7.54, 3.61], [0.22, 7.06, 10.46], [1.13, 2.54, 4.65], [1.81, 2.21, 7.69], [6.16, 4.49, 5.31], [8.52, 4.84, 0.51], [5.31, 6.16, 10.32], [10.04, 0.99, 6.64], [7.72, 7.3, 4.3], [6.94, 7.85, 1.23], [2.73, 7.23, 8.52], [0.21, 6.1, 4.46], [5.91, 3.11, 0.32], [2.63, 7.59, 5.67], [5.33, 6.94, 6.82], [6.46, 0.39, 0.75], [7.64, 9.39, 7.02], [8.12, 6.84, 8.87], [1.78, 3.71, 10.42], [9.21, 4.11, 6.54], [6.2, 2.44, 2.94], [0.18, 1.57, 0.2], [8.49, 4.16, 3.5], [5.25, 1.94, 7.76], [1.87, 9.66, 0.29], [3.97, 2.38, 5.07], [10.4, 9.32, 8.76], [2.81, 10.15, 8.13], [3.98, 4.53, 8.06], [0.49, 4.47, 2.0], [10.14, 4.04, 8.94], [9.46, 7.13, 2.12], [8.66, 2.41, 1.19], [3.73, 1.37, 10.37], [1.66, 8.01, 3.11], [1.31, 0.4, 3.0], [1.71, 4.93, 6.9], [1.35, 9.87, 5.71], [7.08, 9.89, 3.64], [9.41, 1.54, 3.61], [7.22, 1.68, 5.65], [4.86, 9.93, 5.7], [3.64, 3.01, 2.41]], "Sn": [[3.38, 6.17, 6.93], [0.69, 8.01, 4.96], [0.2, 0.64, 4.76], [4.83, 3.86, 3.88], [8.24, 8.64, 2.54], [7.32, 3.82, 1.75]], "Zn": [[10.39, 3.5, 3.55], [9.02, 5.99, 3.65], [6.67, 2.39, 9.11], [7.88, 3.53, 5.31], [2.6, 9.45, 2.09], [0.88, 6.65, 1.77], [8.31, 0.75, 0.1], [0.9, 0.0, 7.75], [2.02, 4.03, 8.63], [8.79, 6.72, 0.2], [5.12, 9.46, 3.77], [8.01, 8.96, 5.26], [2.77, 1.59, 3.57], [1.92, 1.01, 10.55], [3.53, 1.37, 8.37], [2.35, 3.24, 6.0], [8.98, 8.31, 7.94], [8.12, 0.74, 7.13], [5.71, 9.01, 7.17], [3.08, 6.74, 3.81], [6.02, 6.54, 4.97], [5.09, 4.43, 9.69], [6.16, 6.91, 8.77], [3.34, 8.79, 9.62], [10.26, 0.87, 1.93], [5.5, 3.81, 7.01], [0.86, 7.46, 8.63], [5.33, 1.23, 5.94], [7.51, 1.21, 3.74], [5.94, 9.24, 0.17], [8.51, 4.93, 8.37], [0.06, 9.05, 0.12], [10.51, 5.47, 6.29], [2.49, 4.28, 1.49], [10.27, 2.69, 7.55], [3.13, 9.38, 6.39]]}}, "density": {"method": "The volume that VASP's r²SCAN+rVV10 gave after the learned potential's quench.", "known_error": "It was 4% from the measured density (root mean square) in 45 oxide glasses and dense films.", "g_per_cm3": 6.28}, "thermal_conductivity": {"method": "Calculated by the harmonic theory of Allen and Feldman, in r²SCAN+rVV10 without spin, by our plane-wave PAW DFT code. That relaxed the cell's atoms again at its volume, to 0.003 eV/Å, and found its force constants by perturbation theory, at 500 eV and Γ. They were interpolated to 4×4×4 wavevectors, with the long-ranged forces of the Born charges. A mode's diffusivity sums its couplings to the others by the heat flux, and we gave that sum's delta function a Gaussian's standard deviation of 0.97 meV, which is four spacings of the lower half of the modes. The modes have Bose–Einstein statistics, and the structure is frozen at every temperature. Anharmonicity, the long free paths of sound waves, any electrons' heat and a film's interfaces are left out.", "known_error": "It usually reads low, and it failed its check on films. For about 55 bulk oxide glasses at room temperature, it gave a median 0.8 of the measured value, and 0.65 to 1.1 for eight in ten. About a quarter of those were measured as diffusivities, which we multiplied by our own heat capacities. For 19 oxide and nitride films the median was 0.8 too, but that range was 0.5 to 1.6, and it predicted the changes between one laboratory's films no better than assuming none. In–Zn and In–Ga–Zn oxides read 0.45 to 0.75, and no oxide of Hf or Zr could be checked. Other temperatures are nearly unchecked, and the cold values can be much lower still, as Si₃N₄'s was at 100 K.", "cautions": ["Some of these results are doubtful; see the notes after them."], "at_300_k_w_per_m_k": 0.817, "along_x_y_and_z_at_300_k_w_per_m_k": [0.861, 0.776, 0.815], "by_temperature_w_per_m_k": {"100 K": 0.47, "150 K": 0.611, "200 K": 0.707, "250 K": 0.772, "300 K": 0.817, "400 K": 0.871, "500 K": 0.9, "600 K": 0.917}, "notes_on_the_results": {"cautions": ["In this cell, the Bragg reflections are near or over our limit for a glass, so there may be some crystalline order.", "In this cell, some interpolated modes away from Γ are imaginary, and are left out.", "In this cell, halving or doubling the Gaussian changes the value at 100 K by 11%."]}}, "dielectric_response": {"method": "Perturbation theory in r²SCAN+rVV10 by our DFT code, on a shifted 2×2×2 mesh, with the ions' part from the harmonic modes at Γ. One soft mode can dominate that part in a cell.", "known_error": "These weren't themselves checked against measurements. In 356 oxide cells both constants were a median 2% above those of a method in VASP, whose static constant erred by about 25% against measured oxides. That one was 1.6 to 1.8 times too high for five of nine films with much La or Zr, and only 0.4 to 0.6 of the four highest measured constants, those of Nb₂O₅, SrTa₂O₆, LaLuO₃ and a bismuth borate.", "electronic_dielectric_constant": 4.26, "static_dielectric_constant": 16.7, "mean_born_charges_e": {"Hf": 4.81, "O": -2.13, "Sn": 3.97, "Zn": 2.14}}, "run_times": ["r²SCAN+rVV10 relaxation, perturbation theory with a field and Allen–Feldman sums in our DFT code (99 atoms): 637 s on 16 vCPUs (AMD EPYC)."]}